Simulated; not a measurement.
{"formula": "K3BaI4", "space_group": "P6_3/mmc", "property": "band gap", "method": {"name": "HSE06, without phonons or spin–orbit coupling, but for the values that name the coupling", "program": "dft", "known_error": "We have no test on such magnets, and in our tests on 44 magnetic insulators of 3d metals HSE06 missed the measured gap by 0.7 eV on average."}, "notes": ["The least direct gap is taken within one spin.", "That is with the moments along c, and is only an estimate, since a magnet's band edges may be other states in the two methods.", "The remaining notes are on the crystal's structure and ground state.", "r²SCAN+rVV10 can choose the wrong magnetic order, or give one to a crystal that really has none."], "caution": "The crystal's structure or ground state is in some doubt; see the notes after the results.", "structure": {"cell": {"a": 4.821, "c": 34.088}, "sites": [["K", "2a", 0, 0, 0], ["K", "4f", "1/3", "2/3", 0.6222], ["Ba", "2c", "1/3", "2/3", 0.25], ["I", "4e", 0, 0, 0.1826], ["I", "4f", "1/3", "2/3", 0.0612]], "relaxed_in": "r²SCAN+rVV10", "starting_structure": "a calculated one from the Alexandria database"}, "values": {"band_gap_eV": 0.36, "gap_type": "between opposite spins", "valence_top_at": "H", "conduction_bottom_at": "Γ", "least_direct_gap_eV": 1.22, "least_direct_gap_at": "Γ", "band_gap_with_spin_orbit_eV": 0.35, "sizes_of_the_largest_moments_within_atomic_spheres_μB": {"Ba": 0.23}}, "ground_state": {"method": "r²SCAN+rVV10", "program": "dft", "energy_above_hull_meV_per_atom": 5, "band_gap_eV": 0.29, "band_gap_with_spin_orbit_eV": 0.29, "magnetic_order": "ferromagnetic", "kind_of_order_is_decided_in_this_method": false}, "notes_on_the_results": {"notes": ["The valence top is in the majority spin, and the conduction bottom in the other.", "The gap with spin–orbit coupling is HSE06's, less the 0.01 eV that the coupling takes from the gap in r²SCAN+rVV10 on this structure.", "The remaining notes are on the crystal's structure and ground state.", "The magnetic order is undecided, since the lowest states are too close to rank with confidence.", "The gap depends on the order: in r²SCAN+rVV10 and on the same k-points, another state, with opposed spins and no net moment, has a gap that is 0.10 eV wider."]}, "run_times": {"this_property": ["HSE06 single point with band energies, 2 runs (16 atoms, 25 k-points, spin-polarised): 69 s (bands at 6 k-points) and 75 s (bands at 3 k-points) on 32 vCPUs (Intel Xeon)."]}}